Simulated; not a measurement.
{"formula": "SrCaB5O9Cl·H2O", "space_group": "P1", "property": "electric field gradients and quadrupole couplings", "method": {"name": "r²SCAN", "program": "dft", "known_error": "In our tests on 74 crystals, 83 quadrupole couplings of various elements lay typically 10% from the measured ones, and within 25% four times in five, though small ones can be far off."}, "notes": ["The gradients are for atoms at rest. Vzz is the tensor's principal value of largest size. A coupling is the size of eQVzz/h, for the isotope's tabulated quadrupole moment Q (Stone, IAEA, INDC(NDS)-0833, 2021). A site's number counts its element's sites in the structure's order.", "Our tests had no ²H. Where water or a CH₃, NH₃ or NH₄ group turns, a measured coupling is an average, and can be far smaller.", "The remaining notes are on the crystal's structure and ground state.", "The gap in r²SCAN is typically 20 to 30% too narrow, by our tests."], "caution": "Some of these results are doubtful; see the notes after them.", "values": {"sites": {"Sr": {"Vzz_1e21_V_per_m2": 10.3, "asymmetry": 0.64, "isotope": "87Sr", "quadrupole_coupling_size_MHz": 75.8, "highest_NQR_line_MHz": 12.2}, "Ca": {"Vzz_1e21_V_per_m2": -1.58, "asymmetry": 0.56, "isotope": "43Ca", "quadrupole_coupling_size_MHz": 1.56, "highest_NQR_line_MHz": 0.324}, "H1": {"Vzz_1e21_V_per_m2": 3.59, "asymmetry": 0.1, "isotope": "2H", "quadrupole_coupling_size_MHz": 0.248, "highest_NQR_line_MHz": 0.193}, "H2": {"Vzz_1e21_V_per_m2": 3.42, "asymmetry": 0.12, "isotope": "2H", "quadrupole_coupling_size_MHz": 0.236, "highest_NQR_line_MHz": 0.184}, "B1": {"Vzz_1e21_V_per_m2": 2.54, "asymmetry": 0.09, "isotope": "11B", "quadrupole_coupling_size_MHz": 2.5, "highest_NQR_line_MHz": 1.25}, "B2": {"Vzz_1e21_V_per_m2": -0.34, "asymmetry": 0.11, "isotope": "11B", "quadrupole_coupling_size_MHz": 0.335, "highest_NQR_line_MHz": 0.168}, "B3": {"Vzz_1e21_V_per_m2": 2.53, "asymmetry": 0.12, "isotope": "11B", "quadrupole_coupling_size_MHz": 2.49, "highest_NQR_line_MHz": 1.25}, "B4": {"Vzz_1e21_V_per_m2": -0.42, "asymmetry": 0.26, "isotope": "11B", "quadrupole_coupling_size_MHz": 0.415, "highest_NQR_line_MHz": 0.21}, "B5": {"Vzz_1e21_V_per_m2": 0.62, "asymmetry": 0.83, "isotope": "11B", "quadrupole_coupling_size_MHz": 0.605, "highest_NQR_line_MHz": 0.336}, "O1": {"Vzz_1e21_V_per_m2": 7.83, "asymmetry": 0.24, "isotope": "17O", "quadrupole_coupling_size_MHz": 4.85, "highest_NQR_line_MHz": 1.44}, "O2": {"Vzz_1e21_V_per_m2": 9.04, "asymmetry": 0.71, "isotope": "17O", "quadrupole_coupling_size_MHz": 5.6, "highest_NQR_line_MHz": 1.55}, "O3": {"Vzz_1e21_V_per_m2": 9.64, "asymmetry": 0.38, "isotope": "17O", "quadrupole_coupling_size_MHz": 5.97, "highest_NQR_line_MHz": 1.74}, "O4": {"Vzz_1e21_V_per_m2": 7.13, "asymmetry": 0.52, "isotope": "17O", "quadrupole_coupling_size_MHz": 4.42, "highest_NQR_line_MHz": 1.26}, "O5": {"Vzz_1e21_V_per_m2": 8.15, "asymmetry": 0.47, "isotope": "17O", "quadrupole_coupling_size_MHz": 5.04, "highest_NQR_line_MHz": 1.45}, "O6": {"Vzz_1e21_V_per_m2": 8.16, "asymmetry": 0.82, "isotope": "17O", "quadrupole_coupling_size_MHz": 5.05, "highest_NQR_line_MHz": 1.38}, "O7": {"Vzz_1e21_V_per_m2": 7.03, "asymmetry": 0.23, "isotope": "17O", "quadrupole_coupling_size_MHz": 4.35, "highest_NQR_line_MHz": 1.29}, "O8": {"Vzz_1e21_V_per_m2": 8.38, "asymmetry": 0.77, "isotope": "17O", "quadrupole_coupling_size_MHz": 5.19, "highest_NQR_line_MHz": 1.43}, "O9": {"Vzz_1e21_V_per_m2": -12.9, "asymmetry": 0.81, "isotope": "17O", "quadrupole_coupling_size_MHz": 8.0, "highest_NQR_line_MHz": 2.18}, "O10": {"Vzz_1e21_V_per_m2": 8.21, "asymmetry": 0.06, "isotope": "17O", "quadrupole_coupling_size_MHz": 5.08, "highest_NQR_line_MHz": 1.52}, "Cl": {"Vzz_1e21_V_per_m2": 2.55, "asymmetry": 0.96, "Vzz_axis": "at 48° to the line to its nearest atom, an H", "isotope": "35Cl", "quadrupole_coupling_size_MHz": 5.05, "highest_NQR_line_MHz": 2.88}}}, "structure": {"cell": {"a": 6.384, "b": 6.463, "c": 6.602, "alpha": 76.87, "beta": 61.28, "gamma": 60.75}, "sites": [["Sr", "1a", -0.0085, 0.0192, -0.0017], ["Ca", "1a", 0.6705, 0.5347, 0.4598], ["H", "1a", 0.1168, 0.4171, 1.0094], ["H", "1a", 0.8805, 0.5882, -0.0495], ["B", "1a", 0.1889, 0.4231, 0.4506], ["B", "1a", 0.3235, 0.0135, 0.3416], ["B", "1a", 0.5355, 0.9667, 0.89], ["B", "1a", 0.569, 0.0933, 0.4929], ["B", "1a", 0.9751, 0.8628, 0.5511], ["O", "1a", 0.1272, 0.2626, 0.4169], ["O", "1a", 0.2232, 0.853, 0.5085], ["O", "1a", 0.3546, 0.9812, 0.1133], ["O", "1a", 0.4194, 0.3521, 0.4667], ["O", "1a", 0.4331, 0.0264, 0.7319], ["O", "1a", 0.5803, 0.9601, 0.3308], ["O", "1a", 0.8051, 0.8834, 0.8151], ["O", "1a", 0.829, 0.062, 0.4409], ["O", "1a", 0.9358, 0.4496, 0.0447], ["O", "1a", 0.9959, 0.6497, 0.4811], ["Cl", "1a", 0.4663, 0.4813, 0.9254]], "relaxed_in": "r²SCAN", "starting_structure": "a measured one from the Crystallography Open Database"}, "ground_state": {"method": "r²SCAN", "program": "dft", "energy_above_hull_meV_per_atom": 0, "magnetic_order": "none"}, "notes_on_the_results": {"notes": ["By Löwdin's projections, Cl's p orbital along the axis of Vzz holds 1.84 electrons, and the two across it 1.86 each on average. These counts move charge from anions to cations, so they compare only between sites with like neighbours, and to about 0.03 electron. In our tests an imbalance of under 0.2 electron followed the gradient poorly.", "Where the asymmetry is near 1, Vzz's sign and axis say little."]}, "run_times": {"this_property": ["r²SCAN single point with electric field gradients (20 atoms, 6×6×6 k-mesh): 16 s on 16 vCPUs (AMD EPYC).", "r²SCAN single point (20 atoms, 6×6×6 k-mesh): 23 s on 16 vCPUs (AMD EPYC).", "Together these used 10 vCPU-minutes."]}}